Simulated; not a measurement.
{"series": "Responses to fields and strains: Wurtzites with 3 Ge on cation sites and 1 cation vacancy, in a cell of 48 formula units, stress-free", "what_changes": "the host", "about": "These values are gathered from the members' own records, and the series may have further members that aren't given here. A pair of members is compared in the methods that have both. The methods disagree on it if two put it in opposite orders, each by more than any stated margin, and it's otherwise too close to tell if one is within that margin. Signs are counted likewise. A percentage is null where the mean size is within the margin. Agreement between methods doesn't show that they're right.", "quantities": [{"quantity": "the wurtzite phase's static permittivity along c", "methods_and_checks": [{"for": ["AlN", "Al0.75Sc0.25N", "Al0.67Sc0.33N"], "about": "DFT, for one domain at 0 K, from structures that the learned potential PET-MAD proposed. Each functional has its own relaxations. Against measurements, the static permittivity of stress-free cells in r²SCAN+rVV10 had errors of −35 to +15% (9 values) in AlN and its alloys."}, {"for": ["GaN"], "about": "DFT, for one domain at 0 K, from structures that the learned potential PET-MAD proposed. Each functional has its own relaxations. Against measurements, the static permittivity of stress-free cells in r²SCAN+rVV10 had errors of +0 to +1% (2 values) in GaN."}], "members": [{"member": "AlN", "r²SCAN+rVV10": 9.9, "r²SCAN": 9.95, "PBEsol": 10.77, "LDA": 10.51, "HSE06": 10.0}, {"member": "GaN", "r²SCAN+rVV10": 10.67, "r²SCAN": 10.75, "PBEsol": 11.35, "LDA": 10.87, "HSE06": 10.39}, {"member": "Al0.75Sc0.25N", "r²SCAN+rVV10": 12.23, "r²SCAN": 12.2, "PBEsol": 13.08, "LDA": 12.85, "HSE06": 12.0}, {"member": "Al0.67Sc0.33N", "r²SCAN+rVV10": 13.43, "r²SCAN": 13.4, "PBEsol": 14.46, "LDA": 14.26, "HSE06": 13.16}], "agreement": {"margin": 0.05, "all methods": {"on_each_member's_sign": {"agree": 4, "disagree": 0}, "on_each_pair's_order": {"agree": 6, "disagree": 0}}, "r²SCAN against r²SCAN+rVV10": {"on_each_member's_sign": {"agree": 4, "disagree": 0}, "on_each_pair's_order": {"agree": 6, "disagree": 0}, "mean_difference": 0.0175, "mean_absolute_difference_as_percent_of_the_mean_size": 0.4, "mean_absolute_difference_in_changes_between_members_as_percent_of_their_mean_size": 3.4}, "PBEsol against r²SCAN+rVV10": {"on_each_member's_sign": {"agree": 4, "disagree": 0}, "on_each_pair's_order": {"agree": 6, "disagree": 0}, "mean_difference": 0.857, "mean_absolute_difference_as_percent_of_the_mean_size": 7.4, "mean_absolute_difference_in_changes_between_members_as_percent_of_their_mean_size": 8.8}, "LDA against r²SCAN+rVV10": {"on_each_member's_sign": {"agree": 4, "disagree": 0}, "on_each_pair's_order": {"agree": 6, "disagree": 0}, "mean_difference": 0.565, "mean_absolute_difference_as_percent_of_the_mean_size": 4.9, "mean_absolute_difference_in_changes_between_members_as_percent_of_their_mean_size": 15.6}, "HSE06 against r²SCAN+rVV10": {"on_each_member's_sign": {"agree": 4, "disagree": 0}, "on_each_pair's_order": {"agree": 6, "disagree": 0}, "mean_difference": -0.17, "mean_absolute_difference_as_percent_of_the_mean_size": 1.9, "mean_absolute_difference_in_changes_between_members_as_percent_of_their_mean_size": 9.7}}}, {"quantity": "the wurtzite phase's e33, in C/m²", "methods_and_checks": [{"for": ["AlN", "Al0.75Sc0.25N", "Al0.67Sc0.33N"], "about": "DFT, for one domain at 0 K, from structures that the learned potential PET-MAD proposed. Each functional has its own relaxations. Against measurements, the constants e of stress-free cells in r²SCAN+rVV10 had errors of −13 to +24% (14 values) in AlN and its alloys."}, {"for": ["GaN"], "about": "DFT, for one domain at 0 K, from structures that the learned potential PET-MAD proposed. Each functional has its own relaxations. This quantity wasn't checked against measurements in GaN."}], "members": [{"member": "AlN", "r²SCAN+rVV10": 1.56, "r²SCAN": 1.51, "PBEsol": 1.65, "LDA": 1.71, "HSE06": 1.59}, {"member": "GaN", "r²SCAN+rVV10": 0.81, "r²SCAN": 0.74, "PBEsol": 0.77, "LDA": 0.84, "HSE06": 0.79}, {"member": "Al0.75Sc0.25N", "r²SCAN+rVV10": 2.16, "r²SCAN": 2.08, "PBEsol": 2.27, "LDA": 2.38, "HSE06": 2.16}, {"member": "Al0.67Sc0.33N", "r²SCAN+rVV10": 2.52, "r²SCAN": 2.44, "PBEsol": 2.69, "LDA": 2.81, "HSE06": 2.53}], "agreement": {"margin": 0.015, "all methods": {"on_each_member's_sign": {"agree": 4, "disagree": 0}, "on_each_pair's_order": {"agree": 6, "disagree": 0}}, "r²SCAN against r²SCAN+rVV10": {"on_each_member's_sign": {"agree": 4, "disagree": 0}, "on_each_pair's_order": {"agree": 6, "disagree": 0}, "mean_difference": -0.07, "mean_absolute_difference_as_percent_of_the_mean_size": 4.0, "mean_absolute_difference_in_changes_between_members_as_percent_of_their_mean_size": 1.7}, "PBEsol against r²SCAN+rVV10": {"on_each_member's_sign": {"agree": 4, "disagree": 0}, "on_each_pair's_order": {"agree": 6, "disagree": 0}, "mean_difference": 0.0825, "mean_absolute_difference_as_percent_of_the_mean_size": 5.8, "mean_absolute_difference_in_changes_between_members_as_percent_of_their_mean_size": 11.3}, "LDA against r²SCAN+rVV10": {"on_each_member's_sign": {"agree": 4, "disagree": 0}, "on_each_pair's_order": {"agree": 6, "disagree": 0}, "mean_difference": 0.172, "mean_absolute_difference_as_percent_of_the_mean_size": 9.8, "mean_absolute_difference_in_changes_between_members_as_percent_of_their_mean_size": 14.8}, "HSE06 against r²SCAN+rVV10": {"on_each_member's_sign": {"agree": 4, "disagree": 0}, "on_each_pair's_order": {"agree": 6, "disagree": 0}, "mean_difference": 0.005, "mean_absolute_difference_as_percent_of_the_mean_size": 0.9, "mean_absolute_difference_in_changes_between_members_as_percent_of_their_mean_size": 2.8}}}, {"quantity": "the wurtzite phase's d33 with its plane clamped, in pm/V", "methods_and_checks": [{"for": ["AlN", "Al0.75Sc0.25N", "Al0.67Sc0.33N"], "about": "DFT, for one domain at 0 K, from structures that the learned potential PET-MAD proposed. Each functional has its own relaxations. Against measurements, the constants d of stress-free cells in r²SCAN+rVV10 had errors of −22 to +28% (9 values) in AlN and its alloys."}, {"for": ["GaN"], "about": "DFT, for one domain at 0 K, from structures that the learned potential PET-MAD proposed. Each functional has its own relaxations. This quantity wasn't checked against measurements in GaN."}], "members": [{"member": "AlN", "r²SCAN+rVV10": 4.25, "r²SCAN": 4.13, "PBEsol": 4.9, "LDA": 4.86, "HSE06": 4.38}, {"member": "GaN", "r²SCAN+rVV10": 2.09, "r²SCAN": 1.94, "PBEsol": 2.11, "LDA": 2.14, "HSE06": 2.04}, {"member": "Al0.75Sc0.25N", "r²SCAN+rVV10": 8.92, "r²SCAN": 8.5, "PBEsol": 10.39, "LDA": 10.56, "HSE06": 8.97}, {"member": "Al0.67Sc0.33N", "r²SCAN+rVV10": 12.47, "r²SCAN": 11.97, "PBEsol": 15.04, "LDA": 15.23, "HSE06": 12.66}], "agreement": {"margin": 0.05, "all methods": {"on_each_member's_sign": {"agree": 4, "disagree": 0}, "on_each_pair's_order": {"agree": 6, "disagree": 0}}, "r²SCAN against r²SCAN+rVV10": {"on_each_member's_sign": {"agree": 4, "disagree": 0}, "on_each_pair's_order": {"agree": 6, "disagree": 0}, "mean_difference": -0.297, "mean_absolute_difference_as_percent_of_the_mean_size": 4.3, "mean_absolute_difference_in_changes_between_members_as_percent_of_their_mean_size": 3.9}, "PBEsol against r²SCAN+rVV10": {"on_each_member's_sign": {"agree": 4, "disagree": 0}, "on_each_pair's_order": {"agree": 6, "disagree": 0}, "mean_difference": 1.18, "mean_absolute_difference_as_percent_of_the_mean_size": 17.0, "mean_absolute_difference_in_changes_between_members_as_percent_of_their_mean_size": 23.7}, "LDA against r²SCAN+rVV10": {"on_each_member's_sign": {"agree": 4, "disagree": 0}, "on_each_pair's_order": {"agree": 6, "disagree": 0}, "mean_difference": 1.27, "mean_absolute_difference_as_percent_of_the_mean_size": 18.2, "mean_absolute_difference_in_changes_between_members_as_percent_of_their_mean_size": 25.6}, "HSE06 against r²SCAN+rVV10": {"on_each_member's_sign": {"agree": 4, "disagree": 0}, "on_each_pair's_order": {"agree": 6, "disagree": 0}, "mean_difference": 0.08, "mean_absolute_difference_as_percent_of_the_mean_size": 1.5, "mean_absolute_difference_in_changes_between_members_as_percent_of_their_mean_size": 2.2}}}, {"quantity": "the wurtzite phase's thickness coupling kt², in %", "methods_and_checks": [{"for": ["AlN", "Al0.75Sc0.25N", "Al0.67Sc0.33N"], "about": "DFT, for one domain at 0 K, from structures that the learned potential PET-MAD proposed. Each functional has its own relaxations. Against measurements, the coupling of stress-free cells in r²SCAN+rVV10 had errors of −4 to +94% (7 values) in AlN and its alloys."}, {"for": ["GaN"], "about": "DFT, for one domain at 0 K, from structures that the learned potential PET-MAD proposed. Each functional has its own relaxations. This quantity wasn't checked against measurements in GaN."}], "members": [{"member": "AlN", "r²SCAN+rVV10": 7.0, "r²SCAN": 6.6, "PBEsol": 7.8, "LDA": 8.2, "HSE06": 7.3}, {"member": "GaN", "r²SCAN+rVV10": 1.8, "r²SCAN": 1.5, "PBEsol": 1.6, "LDA": 1.8, "HSE06": 1.7}, {"member": "Al0.75Sc0.25N", "r²SCAN+rVV10": 15.1, "r²SCAN": 14.0, "PBEsol": 16.9, "LDA": 18.1, "HSE06": 15.4}, {"member": "Al0.67Sc0.33N", "r²SCAN+rVV10": 20.9, "r²SCAN": 19.7, "PBEsol": 24.0, "LDA": 25.3, "HSE06": 21.6}], "agreement": {"margin": 0.15, "all methods": {"on_each_member's_sign": {"agree": 4, "disagree": 0}, "on_each_pair's_order": {"agree": 6, "disagree": 0}}, "r²SCAN against r²SCAN+rVV10": {"on_each_member's_sign": {"agree": 4, "disagree": 0}, "on_each_pair's_order": {"agree": 6, "disagree": 0}, "mean_difference": -0.75, "mean_absolute_difference_as_percent_of_the_mean_size": 6.7, "mean_absolute_difference_in_changes_between_members_as_percent_of_their_mean_size": 5.2}, "PBEsol against r²SCAN+rVV10": {"on_each_member's_sign": {"agree": 4, "disagree": 0}, "on_each_pair's_order": {"agree": 6, "disagree": 0}, "mean_difference": 1.38, "mean_absolute_difference_as_percent_of_the_mean_size": 13.2, "mean_absolute_difference_in_changes_between_members_as_percent_of_their_mean_size": 16.7}, "LDA against r²SCAN+rVV10": {"on_each_member's_sign": {"agree": 4, "disagree": 0}, "on_each_pair's_order": {"agree": 6, "disagree": 0}, "mean_difference": 2.15, "mean_absolute_difference_as_percent_of_the_mean_size": 19.2, "mean_absolute_difference_in_changes_between_members_as_percent_of_their_mean_size": 22.9}, "HSE06 against r²SCAN+rVV10": {"on_each_member's_sign": {"agree": 4, "disagree": 0}, "on_each_pair's_order": {"agree": 6, "disagree": 0}, "mean_difference": 0.3, "mean_absolute_difference_as_percent_of_the_mean_size": 3.1, "mean_absolute_difference_in_changes_between_members_as_percent_of_their_mean_size": 3.7}}}, {"quantity": "the wurtzite phase's C33, in GPa", "methods_and_checks": [{"for": ["AlN", "Al0.75Sc0.25N", "Al0.67Sc0.33N"], "about": "DFT, for one domain at 0 K, from structures that the learned potential PET-MAD proposed. Each functional has its own relaxations. Against measurements, the stiffness of stress-free cells in r²SCAN+rVV10 had errors of −16 to +14% (19 values) in AlN and its alloys."}, {"for": ["GaN"], "about": "DFT, for one domain at 0 K, from structures that the learned potential PET-MAD proposed. Each functional has its own relaxations. Against measurements, the stiffness of stress-free cells in r²SCAN+rVV10 had errors of −2 to +5% (5 values) in GaN."}], "members": [{"member": "AlN", "r²SCAN+rVV10": 367.0, "r²SCAN": 367.0, "PBEsol": 337.0, "LDA": 352.0, "HSE06": 363.0}, {"member": "GaN", "r²SCAN+rVV10": 387.0, "r²SCAN": 382.0, "PBEsol": 364.0, "LDA": 390.0, "HSE06": 385.0}, {"member": "Al0.75Sc0.25N", "r²SCAN+rVV10": 242.0, "r²SCAN": 244.0, "PBEsol": 218.0, "LDA": 225.0, "HSE06": 241.0}, {"member": "Al0.67Sc0.33N", "r²SCAN+rVV10": 202.0, "r²SCAN": 204.0, "PBEsol": 179.0, "LDA": 185.0, "HSE06": 200.0}], "agreement": {"margin": 1.5, "all methods": {"on_each_member's_sign": {"agree": 4, "disagree": 0}, "on_each_pair's_order": {"agree": 6, "disagree": 0}}, "r²SCAN against r²SCAN+rVV10": {"on_each_member's_sign": {"agree": 4, "disagree": 0}, "on_each_pair's_order": {"agree": 6, "disagree": 0}, "mean_difference": -0.25, "mean_absolute_difference_as_percent_of_the_mean_size": 0.8, "mean_absolute_difference_in_changes_between_members_as_percent_of_their_mean_size": 3.4}, "PBEsol against r²SCAN+rVV10": {"on_each_member's_sign": {"agree": 4, "disagree": 0}, "on_each_pair's_order": {"agree": 6, "disagree": 0}, "mean_difference": -25.0, "mean_absolute_difference_as_percent_of_the_mean_size": 8.3, "mean_absolute_difference_in_changes_between_members_as_percent_of_their_mean_size": 3.2}, "LDA against r²SCAN+rVV10": {"on_each_member's_sign": {"agree": 4, "disagree": 0}, "on_each_pair's_order": {"agree": 6, "disagree": 0}, "mean_difference": -11.5, "mean_absolute_difference_as_percent_of_the_mean_size": 4.3, "mean_absolute_difference_in_changes_between_members_as_percent_of_their_mean_size": 9.1}, "HSE06 against r²SCAN+rVV10": {"on_each_member's_sign": {"agree": 4, "disagree": 0}, "on_each_pair's_order": {"agree": 6, "disagree": 0}, "mean_difference": -2.25, "mean_absolute_difference_as_percent_of_the_mean_size": 0.8, "mean_absolute_difference_in_changes_between_members_as_percent_of_their_mean_size": 1.3}}}]}